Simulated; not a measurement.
{"formula": "Ni3Ti3Te2O16", "space_group": "Cm", "property": "piezoelectric response", "method": {"name": "r²SCAN+U (U = 2.4 eV on Ni and 1.4 eV on Ti), from the Berry phases and stresses of strained cells, the Born charges and the vibrations at Γ, at 0 K, with those charges from Berry phases, and with the electronic permittivity in HSE06, in its magnetic order", "program": "dft", "known_error": "In our tests of r²SCAN on three crystals like wurtzite, d₃₃ was 2 to 20% from the measured one, and a soft crystal's coefficients, or those whose electrons' and atoms' parts largely cancel, can be much further off; none of those tests was on a magnet."}, "notes": ["Perturbation theory here doesn't take r²SCAN with spin, so the electronic permittivity, on which k² and g rest in part, is HSE06's. In our tests HSE06's electronic permittivity was 5% below the measured one in MnO, and 7 to 25% below PBEsol+U's in four oxides.", "The coefficients are the independent ones of one domain, in Voigt's notation, with x along a and y in the plane of a and b. e is for a held strain, and d for a free crystal. Both change sign in the inverted crystal.", "The values leave out spin–orbit coupling.", "The remaining notes are on the crystal's structure and ground state.", "In our tests on oxides of divalent Mn or Ni, the gap in r²SCAN with a U was mostly too narrow, by up to 1.8 eV.", "r²SCAN+U can choose the wrong magnetic order, or give one to a crystal that really has none."], "caution": "The crystal's structure or ground state is in some doubt; see the notes after the results.", "structure": {"cell": {"a": 10.315, "b": 5.848, "c": 9.12, "beta": 90.9}, "sites": [["Ni", "2a", 0, 0, 0], ["Ni", "4b", 0.0824, 0.2536, 0.5023], ["Ti", "2a", 0.3303, 0, 0.5121], ["Ti", "4b", 0.2579, 0.2512, 0.0043], ["Te", "2a", 0.5099, 0, 0.7782], ["Te", "2a", 0.8461, 0, 0.2832], ["O", "2a", 0.0089, 0, 0.3867], ["O", "2a", 0.1632, 0, 0.5951], ["O", "2a", 0.1769, 0, 0.093], ["O", "2a", 0.3546, 0, 0.9005], ["O", "2a", 0.5058, 0, 0.4069], ["O", "2a", 0.6468, 0, 0.6306], ["O", "2a", 0.6979, 0, 0.1421], ["O", "2a", 0.8231, 0, 0.895], ["O", "4b", 0.0891, 0.2639, 0.8904], ["O", "4b", 0.2687, 0.2619, 0.397], ["O", "4b", 0.4066, 0.2767, 0.1432], ["O", "4b", 0.4249, 0.2145, 0.6444]], "relaxed_in": "r²SCAN+U (U = 2.4 eV on Ni and 1.4 eV on Ti)", "starting_structure": "a calculated one from the Alexandria database"}, "values": {"largest_longitudinal_e_C_per_m2": 0.75, "largest_longitudinal_d_pC_per_N": 5.8, "largest_shear_d_pC_per_N": 9.9, "size_of_hydrostatic_d_pC_per_N": 3.1, "largest_longitudinal_g_mV_m_per_N": 46.5, "largest_thickness_coupling_k2_percent": 2.3, "largest_shear_thickness_coupling_k2_percent": 3.6, "largest_clamped_film_e31f_C_per_m2": 0.61, "largest_harvesting_figure_GPa": 3.6, "e_C_per_m2": {"e11": -0.42, "e12": 0.08, "e13": 0.21, "e15": 0.38, "e24": -0.13, "e26": 0.08, "e31": 0.54, "e32": 0.2, "e33": 0.32, "e35": 0.28}, "d_pC_per_N": {"d11": -4.0, "d12": 0.7, "d13": 1.6, "d15": 7.7, "d24": -2.8, "d26": 1.1, "d31": 2.5, "d32": -0.2, "d33": 0.3, "d35": 4.4}, "elastic_constants_GPa": {"C11": 182, "C12": 73.0, "C13": 80.6, "C22": 243, "C23": 81.4, "C33": 219, "C44": 44.8, "C55": 53.8, "C66": 64.4, "C15": 15.6, "C25": 7.9, "C35": 14.8, "C46": -3.8}}, "ground_state": {"method": "r²SCAN+U", "program": "dft", "energy_above_hull_meV_per_atom": 123, "magnetic_order": "ferromagnetic", "kind_of_order_is_decided_in_this_method": false}, "notes_on_the_results": {"notes": ["The longitudinal e is largest in size along (x, y, z) = (0.58, 0.00, 0.81), at +0.75 C/m². Of that, −0.06 comes from the electrons with the atoms held, and +0.81 from the atoms' shifts.", "A plate's most nearly longitudinal thickness vibration has a coupling k² of up to 2.3%, with the plate's normal along (x, y, z) = (−0.91, 0.00, 0.42). Along it, the static permittivity with the cell held is 13.2, and the stiffness against stretching is 161 GPa. A shear thickness vibration's k² is up to 3.6%, with the normal along (x, y, z) = (0.98, 0.00, 0.21). Its motion is along (x, y, z) = (−0.31, 0.00, 0.95), with an e of 0.52 C/m² in size and a stiffness at zero field of 52.8 GPa. The static permittivity along that normal is 15.6.", "In a film that its substrate holds in the plane, the transverse coefficient e₃₁,f, which is the charge on its faces for a stretch in the plane, is up to 0.61 C/m² in size, with the film's normal along (x, y, z) = (−0.31, 0.00, 0.95). With that normal, e₃₁,f is +0.61 C/m² for a stretch along (x, y, z) = (0.95, 0.00, 0.31), against +0.09 for one across that. Of the +0.61, −0.05 comes from the electrons with the atoms held, and +0.66 from the atoms' shifts. The harvesting figure e₃₁,f²/ε is up to 3.6 GPa, with the normal along (x, y, z) = (−0.31, 0.00, 0.95), where the film's relative permittivity is 11.8.", "In size, the largest longitudinal d is 5.8 pC/N, along (x, y, z) = (−0.95, 0.00, 0.32). The largest voltage coefficient g of a plate with electrodes on its faces, which is d over the free crystal's permittivity, both along its normal, is 46.5 mV m/N, along (x, y, z) = (−0.93, 0.00, 0.37). The largest shear coefficient of any cut is 9.9 pC/N in size, with the field along (x, y, z) = (0.97, 0.00, 0.26), and the shear in a plane that contains the field. The hydrostatic coefficient, which is the polarisation that an equal pressure on all sides gives, is 3.1 pC/N in size.", "A comparison in PBEsol, with a U of 6.2 eV on Ni, on the crystal relaxed again, gave no result. In PBEsol+U the least direct gap is only 0.30 eV, under our limit of 0.3 eV, below which the response to a field may not be converged. That relaxation, and any run in PBEsol with phonons or Berry phases, count in this record's times, but not in its values.", "The remaining notes are on the crystal's structure and ground state.", "The magnetic order is undecided, since the lowest states are too close to rank with confidence."]}, "run_times": {"this_property": ["r²SCAN+U finite-difference Γ-point phonons with their ground state (24 atoms, 160 k-points, spin-polarised): 81 min on 16 vCPUs (Intel Xeon).", "r²SCAN+U single point with Berry-phase polarisation, 94 runs (24 atoms, spin-polarised): from 31 s (196 k-points) to 7.1 min (320 k-points) on 16 vCPUs, summing to 3.1 h.", "HSE06 single point (24 atoms, 30 k-points, spin-polarised): 7.7 min on 16 vCPUs (Intel Xeon).", "HSE06 DFPT permittivity and Born charges with their ground state (24 atoms, 30 k-points, further k-points of its own for the field's response, spin-polarised): 13 min on 32 vCPUs (Intel Xeon).", "PBEsol+U single point, 4 runs (24 atoms, spin-polarised): from 20 s (24 k-points, light settings) to 52 s (36 k-points) on 4 vCPUs (Intel Xeon), summing to 2.2 min.", "PBEsol+U single point, 2 runs (24 atoms, spin-polarised): 63 s (160 k-points) and 73 s (192 k-points) on 16 vCPUs (Intel Xeon).", "PBEsol+U search for the lowest filling of the orbitals, 2 runs (24 atoms, 16 k-points, spin-polarised, light settings): 36 to 77 s each on 4 vCPUs (Intel Xeon).", "PBEsol+U relaxation (24 atoms, 75 k-points, spin-polarised, 7 steps): 52 s on 16 vCPUs (Intel Xeon).", "PBEsol+U single point with band energies, 3 runs (24 atoms, 160 k-points, spin-polarised): from 43 s (bands at 15 k-points) to 93 s (bands at 151 k-points) on 16 vCPUs (Intel Xeon), summing to 3.5 min.", "Together these used 83 vCPU-hours."]}}